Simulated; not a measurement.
{"property": "adsorption energy", "adsorbate": "AlMeCl2", "adsorbate_name": "dichloro(methyl)aluminium", "adsorbate_formula": "CH3AlCl2", "surface": "bare Ru(0001)", "series": ["Adsorption of the methylaluminium chlorides on bare Ru(0001), changing the number of Cl", "Adsorption of compounds of Al on bare Ru(0001), changing the ligands", "Adsorption of AlMeCl2 on the close-packed faces of bare metals, changing the metal", "Adsorption of AlMeCl2 on the metals, nitrides and oxides that meet in selective deposition, changing the surface", "Adsorption of AlMeCl2 on Ru(0001), changing how the surface is ended"], "definition": "The energy of the slab with one adsorbate, less those of the relaxed clean slab and the free adsorbate, so that a negative one means binding. It has no zero-point, thermal or spin–orbit term.", "method": "Plane-wave PAW DFT, with a dipole correction and Gaussian smearing of 0.2 eV, extrapolated to none. r²SCAN+rVV10 relaxed the slabs at a cutoff of 570 eV with a shifted 2×2 mesh, and their energies are single points with a shifted 3×3 mesh. rev-vdW-DF2 and vdW-DF2 each relaxed the lowest structure and its references again, with no search of its own (so a looser form may be lower in it) and with the slab scaled to its own lattice, at 510 eV (570 for vdW-DF2). The free adsorbate is in a box, at Γ with 0.01 eV of smearing. The DFT code's cutoffs are the middle of a smooth edge, and its single points have its search for lower electronic states. The slab's runs have no spin.", "slab": "The slab was cut from the bulk crystal, with 4 atomic layers. The lowest 2 are held at the bulk's places. Its cell has 64 Ru, and one adsorbate on one side, which is 0.99 per nm².", "search": "The learned potential PET-MAD with D3 and another learned potential proposed poses from 240 starts and 48 further moves. DFT took a few steps in 12 trials, and went on to relax 5. The search was for the whole molecule, and didn't look for its reactions, whose products may lie much lower. Starts were put in contact, so a barrier may lie between the gas and a structure here.", "known_errors": "Against 16 measured energies of NH₃ and small organic molecules on Cu, Ag, Au and Pt, r²SCAN+rVV10 failed our check. It missed them by 0.22 eV on average (31% of their mean), always binding too strongly, and changes between like cases by 0.22 eV (42%). The other methods' errors in the energies were 11% in rev-vdW-DF2, 34% in vdW-DF2 and 55% in RPBE (4 cases). None of those adsorbates had Al or Cl. Against the RPA on its own structures, on Cu, Ru, Mo and TiN, r²SCAN+rVV10 bound molecules more strongly by 0.42 eV on average (44%, in 38 cases), and atoms and radicals by 0.45 eV (12%, in 17). rev-vdW-DF2 did so by 21% and 13%. In 70 random cases, two searches that were at least as thorough as this one differed by over 0.05 eV in five (by up to 1.2 eV, or about 50%), and in a sixth only one of them found a minimum with the molecule whole. So a lower structure is missed in a few per cent or more. In 25 cases, 1.3 to 2 times the area moved the energy by 0.02 eV on average (1%), and 0.19 at most. On ten metallic faces two more held layers moved CO's and O's energies by 0.06 eV on average (2%), and by 0.13 at most.", "notes": ["The energies count from a single molecule, but its vapour can be largely dimers or larger clusters, from which it would bind less strongly."], "adsorption_energy_eV": {"r²SCAN+rVV10": -2.56, "rev-vdW-DF2": -2.25, "vdW-DF2": -1.41}, "agreement": "The 3 functionals agree on the sign. They span 1.15 eV, or 45% of r²SCAN+rVV10's value.", "lower_product_from_another_start": {"about": "So in r²SCAN+rVV10 the whole adsorbate is at best metastable. The barrier to this wasn't calculated and may be high, and other products may lie lower.", "binding": "It is split into CH3AlCl (bonded to the surface's Ru) and Cl (bonded to the surface's Ru). Within the adsorbate 1 Al–Cl bond opened.", "energy_from_the_same_zero_eV": {"r²SCAN+rVV10": -2.84, "rev-vdW-DF2": -2.56, "vdW-DF2": -1.49}}, "log10_of_the_desorption_rate_per_s": {"about": "Only an estimate, which takes the binding energy for the barrier. Its prefactor of 1e16 per second is assumed, and could be off by two or three powers of ten. Each 0.1 eV of error in the energy is about another, and r²SCAN+rVV10 mostly binds too strongly, so the true rate is probably higher, and may lie outside the range. A reaction may come first.", "150 °C": {"r²SCAN+rVV10": -14, "range_over_the_functionals": [-14, -1]}, "300 °C": {"r²SCAN+rVV10": -7, "range_over_the_functionals": [-7, 4]}}, "in_r²SCAN+rVV10": {"geometry": {"about": "A bond here is a distance within 0.4 Å of the sum of two covalent radii, or 0.3 Å with H.", "binding": "Its Al is bonded to 3 Ru of the surface; 2 of its Cl are each bonded to 1 Ru of the surface.", "bonds_to_the_surface": {"adsorbate Al (which had bonds to 1 C and 2 Cl) to surface Ru": {"ang": [2.54, 2.85, 2.89], "bond_index_ICOBI": [0.47, 0.19, 0.17]}, "adsorbate Cl (which had bonds to 1 Al) to surface Ru": {"ang": [2.46, 2.46], "bond_index_ICOBI": [0.28, 0.29]}}, "height_of_its_lowest_Al_over_the_outermost_Ru_ang": 2.25, "its_most_changed_bonds_free_and_adsorbed_ang": {"Al–Cl": [[2.087, 2.311], [2.087, 2.302]], "Al–C": [[1.923, 1.947]], "C–H": [[1.09, 1.093], [1.093, 1.092], [1.092, 1.092]]}, "angles_free_and_adsorbed_deg": {"at its bonded Al": [[116.7, 121.2, 122.1], [97.1, 107.4, 107.9]]}, "largest_move_in_the_slab_but_for_H_ang": {"Ru": 0.06}, "shortest_distance_to_its_periodic_images_ang": 6.81}, "parts_of_the_energy_eV": {"straining_the_slab": 0.1, "straining_the_adsorbate": 1.66, "joining_the_two_in_those_shapes": -4.32}, "rVV10's_term_within_the_whole_eV": -0.55, "bader_charges_e": {"net_on_the_adsorbate's_atoms": 0.13, "at_its_closest_bonds_before_and_after": {"adsorbate Cl (which had bonds to 1 Al)": [-0.83, -0.7], "adsorbate Al (which had bonds to 1 C and 2 Cl)": [2.39, 2.24], "surface Ru": [-0.06, -0.59]}}, "dipole_of_the_free_adsorbate_debye": 2.0, "work_function_clean_and_covered_eV": [5.15, 5.07], "d_band_centre_of_the_clean_site_from_the_fermi_level_eV": {"Ru": -1.59}, "structure": {"about": "In Å, from the slab's nearest atom, with z along the outward normal.", "cell_ang": [[10.788, 0.0, 0.0], [-5.394, 9.343, 0.0], [0.0, 0.0, 27.0]], "adsorbate": ["Al -1.71 0.57 2.21", "C -2.66 -0.02 3.81", "H -2.75 -1.11 3.82", "H -3.67 0.40 3.82", "H -2.14 0.30 4.71", "Cl -1.29 2.82 2.43", "Cl 0.48 -0.15 2.41"], "nearest_atoms_of_the_slab": ["Ru 0.00 0.00 0.00", "Ru -1.39 2.40 0.00", "Ru -2.77 0.00 -0.03", "Ru 2.69 0.04 -0.04", "Ru -0.01 4.72 -0.04", "Ru 1.32 -2.33 -0.05", "Ru -2.75 4.71 -0.04", "Ru 1.36 2.39 -0.04", "Ru -1.40 -2.33 -0.04", "Ru -4.10 2.36 -0.04"]}}, "as_the_other_functionals_relaxed_it": {"rev-vdW-DF2": {"lattice_longer_by_percent": 0.5, "bond_from_its_Al_to_Ru_ang": 2.54}, "vdW-DF2": {"lattice_longer_by_percent": 3.6, "binding": "Its Al is bonded to 1 Ru of the surface; 2 of its Cl are each bonded to 1 Ru of the surface.", "bond_from_its_Al_to_Ru_ang": 2.59}}, "orbital_levels_from_the_vacuum_eV": {"about": "An empty level within 1.2 eV of the vacuum is left out.", "r²SCAN+rVV10": {"free_adsorbate": {"highest_filled": -7.84, "lowest_empty": -1.33}}}, "runs_below": "They are those on the slab with its adsorbate, and any that ran out of memory. The references' had like inputs, and are left out with their warnings. The first steps were stopped after six on purpose, which the DFT code can call a failure.", "run_times": ["relaxations with a learned potential, and not DFT (71 atoms): 38 s on one shared H100.", "search for poses with the learned potential PET-MAD-S 1.6.0 and D3 (71 atoms): 580 s on 16 vCPUs (Intel Xeon).", "r²SCAN+rVV10 first steps from several poses in the DFT code, 4 runs (71 atoms): 313 to 867 s each on 8 vCPUs (AMD EPYC).", "r²SCAN+rVV10 relaxation, 5 runs (71 atoms): 76 to 438 s each on 8 vCPUs (AMD EPYC).", "r²SCAN+rVV10 single point, 3 runs (71 atoms): 313 to 651 s each on 8 vCPUs (AMD EPYC).", "rev-vdW-DF2 relaxation, 2 runs (71 atoms): 166 to 203 s each on 8 vCPUs (AMD EPYC, Intel Xeon).", "rev-vdW-DF2 single point, 2 runs (71 atoms): 89 to 92 s each on 8 vCPUs (AMD EPYC).", "vdW-DF2 relaxation, 2 runs (71 atoms): 212 to 262 s each on 8 vCPUs (AMD EPYC, Intel Xeon).", "vdW-DF2 single point, 2 runs (71 atoms): 103 to 158 s each on 8 vCPUs (AMD EPYC)."]}